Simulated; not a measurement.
{"formula": "SrRhCuGe2", "space_group": "I-4m2", "property": "relaxed structure and formation energy", "method": {"name": "r²SCAN", "program": "dft", "known_error": "On alloys and other crystals with few anions or none in our tests, it missed measured formation enthalpies by 0.05 eV per atom and volumes by 1.5% on average. Its competing phases and elements may have used any of our builds. Put on one zero, their energies agreed within 0.13 meV per atom in nine of ten, but about one magnetic run in fifty ended in another state."}, "notes": ["A learned potential took the relaxation's first steps, and DFT finished it. No distortion of lower symmetry was looked for, except any that an order of spins or orbitals brings, so the crystal may be unstable against one.", "The hull is built from a list of measured and predicted phases of these elements, in the same method. Most of those were relaxed by a learned potential and then loosely by DFT, which in a few left the potential's cell as it was.", "In our tests the cohesive energies of 22 transition metals missed by 0.4 eV per atom on average, and a compound carries its elements' errors in proportion.", "The states at the Fermi level are averaged over about 0.1 eV.", "The formation energy is relative to fcc Sr (ferromagnetic in r²SCAN, unlike the real metal; the moments lower that metal by about 8 meV per Sr atom), fcc Rh, fcc Cu and diamond Ge.", "Our list of phases has no other structure of this formula, so none was compared."], "structure": {"cell": {"a": 4.233, "c": 10.561}, "sites": [["Sr", "2a", 0, 0, 0], ["Rh", "2c", 0, 0.5, 0.25], ["Cu", "2d", 0, 0.5, 0.75], ["Ge", "4e", 0, 0, 0.3684]], "relaxed_in": "r²SCAN", "before_relaxation": {"source": "a calculated one from the Alexandria database", "space_group": "I-4m2", "cell": {"a": 4.29, "c": 10.545}, "sites": [["Sr", "2a", 0, 0, 0], ["Rh", "2c", 0, 0.5, 0.25], ["Cu", "2d", 0, 0.5, 0.75], ["Ge", "4e", 0, 0, 0.3692]]}}, "values": {"formation_energy_eV_per_atom": -0.543, "energy_above_hull_meV_per_atom": 84, "cohesive_energy_eV_per_atom": 4.32, "band_gap_eV": 0.0, "states_at_fermi_level_per_eV_per_atom": 0.58, "unenhanced_sommerfeld_coefficient_mJ_per_K2_per_mol_of_atoms": 1.37, "density_g_per_cm3": 7.01, "volume_Å3_per_atom": 18.93, "magnetic_order": "none", "dimensions_of_bonding": 3, "is_polar": false, "nearest_neighbours_Å": {"Cu–Ge": 2.46, "Rh–Ge": 2.46, "Sr–Ge": 3.3}, "neighbours": {"Sr": "8 Ge at 3.30 Å, 4 Rh at 3.38 Å and 4 Cu at 3.38 Å [2 more Ge at 3.89 Å]", "Rh": "4 Ge at 2.46 Å, 4 Cu at 2.99 Å and 4 Sr at 3.38 Å", "Cu": "4 Ge at 2.46 Å, 4 Rh at 2.99 Å and 4 Sr at 3.38 Å", "Ge": "2 Rh at 2.46 Å, 2 Cu at 2.46 Å, 1 Ge at 2.78 Å and 4 Sr at 3.30 Å [1 more Sr at 3.89 Å]"}, "lowest_mixture_of_other_formulas": [{"formula": "SrCu2Ge2", "space_group": "I4/mmm", "share_of_atoms": 0.5, "formation_energy_eV_per_atom": -0.403, "structure_is_from": "the Materials Project"}, {"formula": "SrRh2Ge2", "space_group": "I4/mmm", "share_of_atoms": 0.5, "formation_energy_eV_per_atom": -0.85, "structure_is_from": "the Materials Project"}], "energy_above_that_mixture_meV_per_atom": 84}, "notes_on_the_results": {"notes": ["No lower state came from starting with parallel or opposed spins."]}, "run_times": {"relaxation_and_ground_state": ["The learned potential PET-MAD, first guess at the structure, which DFT may not use (5 atoms): 12 s on 4 vCPUs (AMD EPYC).", "r²SCAN single point, 10 runs: from 8 s (5 atoms, 392 k-points, light settings) to 32 s (10 atoms, 200 k-points, spin-polarised, light settings) on 4 vCPUs, summing to 2.8 min.", "r²SCAN single point (10 atoms, 288 k-points, spin-polarised, light settings): 22 s on 16 vCPUs (AMD EPYC).", "r²SCAN relaxation, 2 runs (5 atoms): 12 s (400 k-points, 5 steps) and 20 s (972 k-points, 4 steps) on 4 vCPUs (AMD EPYC).", "r²SCAN single point with band energies (5 atoms, 512 k-points, bands at 210 k-points): 21 s on 4 vCPUs (AMD EPYC).", "Together these used 21 vCPU-minutes."]}}